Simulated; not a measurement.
{"material": "amorphous Si₃₇Hf₃₆Zr₂₇ oxide", "family": "amorphous high-κ oxides", "design": {"base": "Hf", "second": "Zr", "second_percent": 27, "third": "Si", "third_percent": 37, "fourth": null, "fourth_percent": 0, "nitrogen": 0}, "nominal_atomic_percent": {"Hf": 12.0, "O": 66.67, "Si": 12.33, "Zr": 9.0}, "method": "One cell of this glass, which learned potentials quenched from the melt and DFT then relaxed. One cell's values scatter about the glass's. Springs kept the hot anions from pairing. So fast a quench leaves more disorder than a real glass has, and the composition may really crystallise or unmix. VASP then calculated the cells in r²SCAN+rVV10 at one k-point, without spin. A cell counts as relaxed if no force is over 0.15 eV/Å. A learned potential proposes how the ions follow a strain or a field, and directions in which it slides are pinned. That can leave one cell's modulus a fifth too high. The moduli are Voigt's averages, an upper bound. Neighbours are counted within 1.32 times the cation's usual distance to its three nearest anions, and their means are over the cations. The mean bond length averages each kind of bond's median. The formation energy is from the elements' crystals and molecules, whose runs had their own cutoff and k-meshes, with no correction. The electrons' responses are plain r²SCAN's. The spectrum is of independent electrons on a finer mesh, with the empty bands raised by HSE06's shift. Tauc's line is fitted where α is 30,000 to 200,000 per cm, and no gap is given where it ends well below the cells' lowest transitions. The index is at 633 nm, from ε∞ in a finite field, with that spectrum's dispersion.", "check_against_measurements": {"summary": "Against measurements on dense films and bulk glasses of oxides and oxynitrides, this method's mean error, and its root-mean-square error in a change, were: density 1% low and 5% (45 cases); Young's modulus 18% low and 21% (29 cases); index 1% high and 3% (34 cases); dielectric constant κ 3% low and 37% (76 cases); Tauc gap 13% low and 23% (31 cases, and 1 with no value). Over amorphous materials of all sorts, they were 1% high and 2% for 50 bond lengths, and 1% high and 13% for 53 coordination numbers. No formation energy or thermal conductivity was compared.", "properties": {"density": {"bar": "met", "least_change_taken_as_resolved": "12%"}, "Young's modulus": {"bar": "missed, with an error in a change of 21% (23% among films), against a bar of 11% and 64% for predicting no change", "least_change_taken_as_resolved": "26%"}, "refractive index": {"bar": "missed, with an error in a change of 4.1% among films, against a bar of 3.5% and 19% for predicting no change", "least_change_taken_as_resolved": "7%"}, "dielectric constant κ": {"bar": "missed, with an error in a change of 37% (45% among films), against a bar of 15% and 90% for predicting no change", "least_change_taken_as_resolved": "57%"}, "Tauc gap": {"bar": "missed, with an error in a change of 23%, against a bar of 9% and 39% for predicting no change", "least_change_taken_as_resolved": "26%"}, "mean bond length": {"bar": "missed, with an error in a change of 2.7% among films, against a bar of 2% and 22% for predicting no change", "least_change_taken_as_resolved": "4%"}, "mean coordination number": {"bar": "missed, with an error in a change of 13% (15% among films), against a bar of 10% and 69% for predicting no change", "least_change_taken_as_resolved": "17%"}}}, "atoms_in_the_cell": {"Hf": 12, "O": 66, "Si": 12, "Zr": 9}, "density_g_per_cm3": 5.701, "youngs_modulus_gpa": 117.014, "mean_coordination": 5.455, "mean_bond_length_angstrom": 1.986, "formation_energy_ev_per_atom": -3.392, "static_dielectric_constant": 13.593, "refractive_index": 1.905, "tauc_gap_ev": 5.354, "bulk_modulus_gpa": 90.286, "shear_modulus_gpa": 45.566, "electronic_dielectric_constant": 3.537, "hse06_gap_between_levels_at_gamma_ev": 5.168, "failures": [], "structure_from_the_learned_potential": {"cubic_cell_side_angstrom": 10.86, "positions_angstrom": {"Hf": [[10.784, 4.514, 9.415], [7.926, 7.036, 9.236], [3.517, 4.319, 9.053], [0.653, 5.353, 6.278], [6.821, 0.868, 7.119], [5.358, 10.092, 9.629], [4.619, 10.644, 1.973], [7.05, 1.348, 1.131], [10.747, 4.233, 2.493], [2.299, 6.856, 0.678], [10.111, 10.293, 1.988], [10.711, 7.879, 7.538]], "O": [[10.35, 7.015, 5.718], [7.858, 9.966, 6.0], [3.999, 9.737, 3.644], [0.558, 5.36, 4.173], [10.09, 2.971, 3.978], [0.402, 0.508, 0.678], [5.845, 1.046, 5.39], [7.618, 7.494, 4.964], [2.589, 4.554, 5.42], [9.95, 9.224, 3.908], [2.416, 2.053, 4.427], [5.456, 3.881, 9.705], [2.992, 10.836, 9.993], [7.781, 4.912, 9.452], [6.838, 2.746, 7.816], [9.739, 8.222, 9.424], [4.77, 3.278, 4.549], [3.603, 7.297, 4.904], [0.672, 2.668, 10.175], [10.035, 4.355, 0.465], [3.268, 3.474, 0.278], [2.25, 0.364, 7.333], [10.489, 0.338, 8.752], [2.873, 7.569, 2.558], [10.348, 3.818, 6.298], [4.701, 9.146, 0.632], [4.816, 0.513, 7.949], [6.441, 3.453, 1.343], [7.786, 2.416, 10.256], [5.616, 1.48, 2.773], [8.748, 0.723, 3.419], [2.84, 0.875, 2.026], [3.623, 2.584, 6.749], [4.266, 5.7, 7.745], [9.72, 2.877, 8.496], [8.649, 1.572, 6.292], [2.042, 8.597, 10.767], [8.28, 7.815, 7.432], [10.225, 5.915, 8.061], [5.476, 7.667, 2.985], [1.399, 5.521, 1.899], [10.772, 9.708, 6.527], [3.944, 4.94, 2.683], [6.619, 8.258, 10.0], [3.634, 5.877, 10.498], [1.738, 7.086, 7.081], [6.623, 10.25, 1.862], [5.398, 0.821, 0.087], [8.753, 0.244, 0.669], [1.616, 4.568, 8.338], [7.048, 10.618, 8.761], [8.855, 6.694, 0.183], [3.089, 2.268, 9.057], [8.268, 8.182, 2.308], [6.396, 6.021, 0.927], [1.208, 9.354, 8.459], [3.792, 8.774, 8.691], [0.141, 1.257, 6.496], [7.347, 2.887, 4.144], [5.748, 8.269, 6.708], [0.543, 0.393, 3.44], [0.562, 6.456, 10.439], [1.216, 2.713, 2.134], [10.637, 8.49, 1.195], [8.725, 2.764, 1.876], [9.01, 5.458, 2.717]], "Si": [[10.248, 7.542, 10.83], [1.702, 1.478, 3.085], [8.72, 2.37, 3.462], [2.473, 9.397, 9.482], [6.964, 3.46, 9.234], [7.298, 8.417, 6.252], [5.891, 2.147, 4.239], [0.676, 10.805, 7.551], [3.438, 1.342, 7.785], [9.9, 2.43, 6.926], [4.079, 8.152, 3.565], [3.335, 3.099, 5.258]], "Zr": [[2.522, 5.78, 3.66], [4.859, 4.564, 0.986], [9.871, 1.431, 10.211], [2.234, 1.741, 0.125], [9.179, 7.286, 3.846], [6.55, 8.152, 1.371], [3.87, 7.414, 7.045], [9.675, 10.796, 5.146], [8.059, 4.757, 1.022]]}}, "structure_relaxed_by_dft": {"cubic_cell_side_angstrom": 10.826, "positions_angstrom": {"Hf": [[10.735, 4.495, 9.383], [7.937, 7.008, 9.17], [3.505, 4.301, 9.009], [0.651, 5.345, 6.276], [6.81, 0.839, 7.069], [5.375, 10.037, 9.581], [4.568, 10.597, 1.945], [7.0, 1.335, 1.14], [10.686, 4.212, 2.492], [2.293, 6.81, 0.68], [10.004, 10.177, 1.989], [10.683, 7.886, 7.517]], "O": [[10.333, 7.014, 5.687], [7.837, 9.971, 5.965], [3.989, 9.706, 3.636], [0.527, 5.337, 4.165], [10.045, 2.937, 3.998], [0.354, 0.479, 0.7], [5.781, 1.034, 5.368], [7.615, 7.506, 4.916], [2.557, 4.545, 5.412], [9.973, 9.19, 3.931], [2.392, 2.037, 4.441], [5.435, 3.858, 9.672], [2.988, 10.794, 9.997], [7.762, 4.893, 9.4], [6.824, 2.723, 7.772], [9.735, 8.208, 9.409], [4.737, 3.285, 4.528], [3.609, 7.26, 4.888], [0.655, 2.664, 10.155], [9.996, 4.345, 0.463], [3.242, 3.46, 0.298], [2.261, 0.368, 7.3], [10.464, 0.339, 8.729], [2.867, 7.553, 2.548], [10.299, 3.827, 6.292], [4.717, 9.086, 0.612], [4.819, 0.502, 7.925], [6.413, 3.429, 1.369], [7.75, 2.428, 10.246], [5.541, 1.468, 2.752], [8.685, 0.698, 3.39], [2.791, 0.849, 2.038], [3.624, 2.607, 6.756], [4.267, 5.664, 7.697], [9.662, 2.865, 8.484], [8.624, 1.576, 6.253], [2.042, 8.54, 10.719], [8.31, 7.837, 7.389], [10.174, 5.919, 8.038], [5.488, 7.646, 2.964], [1.355, 5.511, 1.898], [10.752, 9.698, 6.495], [3.899, 4.933, 2.668], [6.638, 8.231, 9.955], [3.617, 5.842, 10.444], [1.742, 7.065, 7.079], [6.575, 10.217, 1.877], [5.379, 0.805, 0.076], [8.684, 0.221, 0.665], [1.6, 4.541, 8.289], [7.069, 10.593, 8.729], [8.82, 6.675, 0.173], [3.078, 2.25, 9.052], [8.347, 8.319, 2.255], [6.371, 6.004, 0.927], [1.216, 9.336, 8.428], [3.798, 8.751, 8.659], [0.156, 1.284, 6.489], [7.296, 2.863, 4.115], [5.759, 8.257, 6.706], [0.497, 0.39, 3.465], [0.571, 6.399, 10.381], [1.189, 2.7, 2.143], [10.683, 8.394, 1.22], [8.722, 2.766, 1.875], [8.964, 5.469, 2.691]], "Si": [[10.238, 7.493, 10.801], [1.666, 1.464, 3.102], [8.678, 2.345, 3.457], [2.479, 9.365, 9.455], [6.942, 3.442, 9.189], [7.302, 8.422, 6.216], [5.837, 2.134, 4.215], [0.685, 10.786, 7.528], [3.446, 1.341, 7.769], [9.855, 2.438, 6.914], [4.084, 8.118, 3.554], [3.312, 3.1, 5.256]], "Zr": [[2.485, 5.775, 3.654], [4.84, 4.542, 0.985], [9.822, 1.408, 10.203], [2.203, 1.736, 0.14], [9.201, 7.278, 3.837], [6.575, 8.144, 1.358], [3.865, 7.385, 7.015], [9.705, 10.81, 5.106], [8.024, 4.737, 1.004]]}}, "run_times": ["melt and quench on the learned potential PET-MAD-S 1.6 (with VASP's single points, to correct its pressure), 6 runs (99 to 102 atoms): 6,014 to 6,868 s each on 4 vCPUs (AMD EPYC).", "r²SCAN+rVV10 relaxation in VASP, 6 runs (99 to 102 atoms): 205 to 363 s each on 16 vCPUs (AMD EPYC, Intel Xeon).", "r²SCAN response to a field in VASP, 4 runs (99 to 102 atoms): 713 to 1,386 s each on 16 vCPUs (AMD EPYC, Intel Xeon).", "r²SCAN+rVV10 force constants in VASP, 4 runs (99 to 102 atoms): 366 to 1,478 s each on 16 vCPUs (AMD EPYC).", "r²SCAN+rVV10 elastic constants in VASP, 6 runs (99 to 102 atoms): 659 to 1,169 s each on 16 vCPUs (AMD EPYC, Intel Xeon).", "HSE06 levels in VASP, 4 runs (99 to 102 atoms): 84 to 389 s each on 16 vCPUs (AMD EPYC).", "r²SCAN optical spectrum in VASP, 4 runs (99 to 102 atoms): 334 to 782 s each on 16 vCPUs (Intel Xeon)."]}